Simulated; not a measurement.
{"film": "CoAl", "face": "CoAl(110)", "precursor": "CoCp(CO)2", "co_reactants": ["AlH3(N(CH3)3)"], "abbreviations": {"CpH": "cyclopentadiene, C5H6", "Cp": "cyclopentadienyl, C5H5"}, "about": "A calculated cycle of thermal atomic layer deposition (ALD), in growth on one face of the film itself, so it says nothing of nucleation on another material. Its values are calculated, and use a measurement only where they say so. The precursor and the process may never have been tried, and volatility wasn't calculated. * marks an adsorbed species, (g) a gas and (s) a solid. Formulas show which atoms are joined, and no multiple bonds.", "caveat": "In rev-vdW-DF2's tests of this slab with Cl, CO and an adatom, a finer k-mesh than the energies' moved an energy of adsorption by up to 0.02 eV (0.8%), a wider cell (where the site was the same) by 0.006 eV (0.3%), and more held layers by 0.04 eV (1.9%), where the percentages are of those energies' mean size. The clean slab has no moment in rev-vdW-DF2, but r²SCAN+rVV10 has a magnetic state that is 41 meV an atom lower, which isn't used.", "series": ["Thermal ALD on CoAl(110) with AlH3(N(CH3)3), in which the metal's precursor changes", "Thermal ALD on CoAl(110) from CoCp(CO)2, in which the co-reactant changes", "Thermal ALD from CoCp(CO)2 and AlH3(N(CH3)3), in which the film or its face changes"], "conditions": "CoCp(CO)2 at 10 Pa for 2 s, then AlH3(N(CH3)3) at 100 Pa for 10 s, each followed by 5 s in vacuum.", "method": {"slab": "The slab was cut from the crystal at rev-vdW-DF2's lattice (a = 2.839 Å), and is 6.2 Å thick, with its lowest 50% of atoms held and Al and Co outermost. It's the face that NiAl and RhAl have lowest in rev-vdW-DF2, and its surface energy is 5% above that of CoAl's own lowest, (210), at the middle of the film's range of chemical potentials.", "dft": "Plane-wave PAW DFT in our DFT code. Each adsorbed fragment and each step was calculated alone on a slab about 11 to 14 Å wide. Learned potentials proposed poses and paths, and rev-vdW-DF2 gave the structures and the adsorbates' harmonic vibrations. r²SCAN+rVV10, optB88-vdW and RPBE are single points on those. optB88-vdW is close kin to rev-vdW-DF2, so their agreement shows little. RPBE has no dispersion, and can leave a molecule unbound on those structures, which acts as a false barrier to its landing, so its kinetics means little for bulky precursors. r²SCAN+rVV10 would make this slab a magnet, so for states with a moment it ran without spin, and rev-vdW-DF2's change with spin was added. ", "network": "The steps were listed by rule: the loss of each ligand, the scissions of small fragments, chosen transfers of H and of ligands, and the ways to volatile products. A step outside that list may be faster. A metal complex or silane that any of our cycles doses is taken only in the pose in which it lands, even where a step makes it on the face. Some have a form that is lower by 0.2 to about 2 eV, so such a step can be far too slow. A larger ligand breaks down only by the one or two routes that a rough search with the learned potential PET-MAD found easiest, and takes H in one order. That choice matters: for one Ru precursor, adding other cycles' carbon fragments cut the growth 7 to 600 times, and the precursor's own deposition thousands of times. The co-reactant by itself runs on all this cycle's steps, which depend on the precursor's ligands, so its own deposit, and whether growth counts as self-limited, can differ greatly between cycles on one face.", "rates": "Harmonic transition-state theory, on the adsorbates' own modes less a saddle's lowest, with those under 50 cm⁻¹ raised to that, and ideal gases with their full entropy. There's no tunnelling, and equivalent paths count once. Diffusion and a molecule's landing in its adsorbed state are assumed to have no barrier. An atom joins or leaves a solid, with no barrier, as a bare adatom. On a flat face a lone one usually lies well above the solid, so the last ligand may leave more easily at a real step or island. A metal atom can also do so with one of the face's O, as at a kink, and in a further run with one halogen. Either can give etching, which may or may not be real. Where DFT's layers of a compound film's own elements, or of Al or Zn, gather into islands, atoms also pass straight between those and the solids, which can speed etching as well as growth, though a step's values are a lone adatom's. Other atoms first have to leave theirs.", "simulation": "Our own mean-field rate equations, with 15 sites a nm² and nothing fitted to measurements, ran from the clean face for up to 100 cycles. Residues can go on building up for thousands, so even a growth that isn't marked as still changing may later fall, or stop. By-products never return, one with a metal, Si or B but no C or H leaves no faster than its vapour pressure in that functional allows (where it isn't also a reactant, and the calculated solids and 100 Pa of O2 can make it up; RPBE's is often many powers of ten above the others', and can give false etching), and the face keeps its structure. In a cycle, residues stay on top and block the face, and a solid that their chemical potentials favour is only noted. The precursor was also run by itself, on the steps that all its cycles on this face share, and once more with its metal's carbides, nitrides, oxides and phosphides free to grow and one atomic layer of the film within reach. Any carbon of its own can also become graphite, with no barrier, in a third such run, and in no other. In those three its own O, and its N except on a nitride, are crowded as its other fragments are. No other solid has a surface of its own, so the model can miss the growth of an oxide that ends a real window. The cycles ended sooner only where they repeated exactly, or were very slow to integrate. Any others are marked as still changing if their deposit varied by over 5% plus 0.005 atoms a nm² in the last 30, unless they swing. A swing's mean can depend on the time steps. The metal and each calculated compound of the film's two elements can grow, with no barrier to nucleation or to mixing, though a bare metal atom reaches a compound only through its pure solid, and one atomic layer of the earlier film can react in each cycle, or in the whole of a reactant's run by itself. Many windows rest on that depth. Bare foreign adatoms that are under 1e-20 a site name no solid, unless the face also holds islands of them, or bare carbon chains.", "crowding": "A fragment's binding weakens as in DFT's layers of it, or of one with the same two or more atoms other than H, and steeply beyond the densest, which a small cell can make too sharp for a large ligand. Any other, and NH3, is raised by the layer's spreading pressure times its van der Waals footprint, and if it's volatile by at most its binding. Any attraction in DFT's layers is left out, unless single atoms gather into islands. A gas with a calculated vapour pressure counts as volatile above 1e-4 Pa, a sharp switch that can itself start or stop the growth. Only this cycle's own layers lend their curves, so another cycle on this face may crowd the same fragment differently. A molecule that may lie on top of the layer takes almost no room, so one that evaporates slowly can pile up past a layer. A metal complex's saddle is raised as its reactants are, and any other by the mean of its two sides. There are no hydrogen bonds between unlike species, so NH3 and H2O are hindered too much. In 5678 of our rev-vdW-DF2 calculations of a fragment or a saddle in a layer of another, made after this rule was chosen, the mean rise was 0.52 eV, and 0.80 eV by this rule, whose mean error was 0.50 eV (77% of the rises' mean size). 40% of those layers were of O, CO, Cl or F, and 75% on pure metals. A full layer can jam, since a step's products need their whole size in it, which can give a false lack of growth. Growth can be very sensitive to those sizes: making one residue 7% smaller cut one cycle's a hundredfold, and giving fragments that differ only in H their own sizes, in place of one, moved some onsets by over 200 K, in several functionals alike. The model also assumes that H crowds only H, that bare metal atoms crowd only each other, that a co-reactant's own O, N, halogen, Si, B, Al or Zn species crowd only each other (but for O beside a halide or oxide precursor), and that all the rest crowd each other. In DFT's layers those groups do crowd each other. The assumption stands in for a real layer's defects and for reactions on top of it, so the groups' amounts can add up to more than a real face holds. One further run has a single group. Where a layer was calculated in two cells, and its lone fragment binds more strongly in the wider one than in the narrower, that gain counts as part of the crowding here, also for the fragments that take its curve, and so isn't in the printed steps. Once off its Al, the alane's amine is crowded with the precursor's residues, on its own layer's curve, but is raised by at most its binding."}, "checks_against_measurements": ["This model missed our pass mark against published processes (70% of each outcome right, and temperatures within 50 K, better than guessing their median and 75% in order). So did an earlier version, whose cases guided its changes. It ran at its own doses, on flat faces, and is fitted to no case, but wasn't built blind to any. Growth counted, self-limited or not, at any temperature that the paper tried, unless one foreign solid stayed favoured. The figures are rev-vdW-DF2's. Its new cases are too few for a pass. Of 6 processes that grew the metal, it grew it in 3, but all of those are just old cases with one more dose. In 6 that grew an oxide or a nitride, it grew no metal, but nothing else either. For 7 precursors, its temperatures of decomposition were a mean 219 K from the published ones (42% of the absolute temperature; +162 K with its sign), or 120 K (23%; +40 K) if their carbon can become graphite, against 85 K for guessing their median. Many of the published ones are only upper bounds, and one is disputed. On the old cases, which are no test of the changes, it grew the metal in 19 of the 24 that did (RPBE in 4, and rev-vdW-DF2 in 2 if every adsorbate crowds every other), and wrongly in 3 of the 11 that didn't. It was off by 78 K (16%; +58 K) in 18 lowest reported temperatures of growth, against 47 K for guessing, and by 267 K (50%; +255 K) in 8 of decomposition, or 126 K (24%; +37 K) with graphite, against 86 K. Temperatures outside 50 to 650 °C count as those ends, and without graphite 9 of the 15 precursors didn't decompose below 650 °C. Most of the processes that grew the metal burn the ligands of Ru, Rh or Ir, and none confirms the model's growth from a chloride, or of a silicide or an aluminide.", "Against the tabulated enthalpies of 26 whole reactions of 12 precursors (halides, carbonyls and RuO₄), for each molecule of precursor, the mean absolute error was 1.57 eV (47% of the mean size) in rev-vdW-DF2, 1.59 (47%) in r²SCAN+rVV10, 1.94 (57%) in optB88-vdW and 1.76 (52%) in RPBE. Every one was too far uphill in every method, so the methods' spread doesn't show this error. VASP repeated three of them in all but RPBE, and was a further 0.05 to 0.36 eV uphill (2% to 13% of the error). In rev-vdW-DF2, 93 differences between them of over 0.3 eV (5.1 on average) were 15% off, and 95% had the right sign. So rev-vdW-DF2 missed our pass mark (0.5 eV and 15%). For 3 that burn two precursors' ligands, the mean absolute error was 5.53 eV (8.9% of the mean size) in rev-vdW-DF2, 4.46 (7.1%) in r²SCAN+rVV10, 5.67 (9.1%) in optB88-vdW and 4.88 (7.8%) in RPBE. So rev-vdW-DF2 missed our pass mark (the same).", "Against 15 barriers of small molecules on Ru, Rh, Ir and NiAl, derived from measurements (three are those of functionals that match molecular beams, one of them RPBE), the mean absolute error was 0.41 eV (46% of the mean size) in rev-vdW-DF2, 0.50 (55%) in r²SCAN+rVV10, 0.35 (39%) in optB88-vdW and 0.16 (18%) in RPBE. On average rev-vdW-DF2 put the 7 from the gas 0.56 eV (77%) too low, the 5 splittings on the surface 0.29 eV (31%) too low and the 3 recombinations 0.28 eV (22%) too high. In rev-vdW-DF2, 29 differences between them of over 0.2 eV (0.87 on average) were 58% off, and 86% had the right sign. So rev-vdW-DF2 missed our pass mark (0.2 eV and 25%, with differences under 50% off and 85% right in sign). RPBE met it. Trends between faces are barely tested. No measured case had a halogen, a precursor or a large ligand, or was on Mo or a silicide.", "Against 9 binding energies of H, O and small molecules on Ru, Rh and Ir, derived from measurements, the mean absolute error was 0.33 eV (29% of the mean size) in rev-vdW-DF2, 0.49 (43%) in r²SCAN+rVV10, 0.33 (29%) in optB88-vdW and 0.29 (25%) in RPBE. In rev-vdW-DF2, all of them were too strong. RPBE's error is mostly that of NH₃ and two alkanes, which it binds too weakly or not at all. In rev-vdW-DF2, 7 differences between them of over 0.2 eV (0.61 on average) were 25% off, and 100% had the right sign. So rev-vdW-DF2 missed our pass mark (0.2 eV and 25%, with differences under 50% off and 85% right in sign). Trends between faces are barely tested. No measured case had a halogen, a precursor or a large ligand, or was on Mo or a compound."], "this_network": {"fragments": 102, "steps": {"with a saddle": 148, "with no saddle on their lowest proposed path": 2, "with an estimated top": 2}, "layers": 21}, "how_steps_are_given": "Each functional's list is the reaction energy and the barrier (electronic, in eV), and log10 of the rate constant per second at 200, 300 and 400 °C. All are for the bare face, and count from reactants that lie apart, so crowding changes them. A rate is the constant times each reactant's coverage, and a landing's is for one site at its dose's pressure. The bonds and the prefactor are rev-vdW-DF2's, and the prefactor goes with the electronic barrier at 300 °C. The lists of fastest steps rank only scissions, chosen transfers and desorption, and not additions or most other reverse steps, which may be faster.", "cycle": {"simulation": "rev-vdW-DF2's at 350 °C", "outcome": "the cycles deposit an excess of the co-reactant's metal, off the film's composition, with solid AlN favoured; the co-reactant by itself, from the clean face, goes on depositing its own metal", "its last cycle's balance for each Co atom, to two figures, without traces but with side reactions, which an endless supply of gas can make huge": "CoCp(CO)2(g) + 1.1e+07 AlH3(N(CH3)3)(g) → 0.023 Co2Al5(s) + 0.48 Co2Al9(s) + 1.1e+07 Al(s) + 1.1e+07 N(CH3)3(g) + 0.69 CH3CHCH2(g) + 2.6 C2H4(g) + 2.3 HCN(g) + 2 CO(g) + 1.6e+07 H2(g) + 2.2 CH4(g)", "route": "One closed route along that cycle's net flows, for one unit of Co2Al9. Others run beside it, so its net reaction needn't be the balance.", "net": {"reaction": "2 CoCp(CO)2(g) + 9 AlH3(N(CH3)3)(g) → Co2Al9(s) + 9 N(CH3)3(g) + 2 CH3CHCH2(g) + 2 C2H4(g) + 4 CO(g) + 17/2 H2(g)", "electronic energy, and free energy at 200, 300 and 400 °C with each gas at 1 bar, in eV": {"rev-vdW-DF2": [-1.64, -10.6, -12.47, -14.33], "r²SCAN+rVV10": [-1.42, -10.39, -12.25, -14.12], "optB88-vdW": [-0.2, -9.17, -11.03, -12.9], "RPBE": [-4.37, -13.34, -15.21, -17.07]}, "agreement": "The functionals agree on the sign at 300 °C, where they differ by up to 4.18 eV, or 33% of its mean size.", "by_other_methods": {"about": "Enthalpy at 298 K, partly from measurement. The gases and the solid's free atoms are in each method, in Gaussians, with rev-vdW-DF2's vibrations. The atoms condense by their elements' measured enthalpies of sublimation (CRC Handbook, 2000), and a compound forms from its elements in rev-vdW-DF2. It has no spin–orbit coupling, whose lowering of a heavy atom would put deposition further downhill. No rate or simulation uses it. Against the tabulated enthalpies of 12 reductions of gaseous halides and oxides by H₂, the mean absolute error was 0.46 eV (20% of the mean size) in ωB97M-V, 0.55 (23%) in ωB97M(2) and 0.35 (15%) in CCSD(T). So ωB97M-V missed our pass mark (0.5 eV and 15%). On the 26 reactions by which the slabs' methods were checked, the mean absolute error was 0.72 eV (21% of the mean size) in ωB97M-V, 0.85 (25%) in ωB97M(2) and 0.32 (9.4%) in CCSD(T). On the 3 that burn ligands, the mean absolute error was 1.68 eV (2.7% of the mean size) in ωB97M-V, 1.68 (2.7%) in ωB97M(2) and 0.32 (2.1%) in CCSD(T) (on the 1 that gave a value). No scored case had Rh or Ir. The double hybrid ωB97M(2) can break down on Ni and Co complexes: it gives 4.0 eV for Ni(CO)4 → Ni + 4 CO, over twice CCSD(T)'s 1.9. No scored case had Co.", "enthalpy_at_25_°C_eV": {"ωB97M-V": -3.72, "ωB97M(2)": 2.46}}}, "doses": [{"dose": "CoCp(CO)2", "sum": "2 CoCp(CO)2(g) + 9 Al* → Co2Al9(s) + 2 CCHCHCC* + 4 CO(g) + 3 H2(g)", "steps": [{"step": "CoCp(CO)2(g) → CoCp(CO)2*", "times": "2", "rev-vdW-DF2": [-2.89, 0.0, 3.8, 3.7, 3.7], "r²SCAN+rVV10": [-3.22, 0.0, 3.8, 3.7, 3.7], "optB88-vdW": [-2.83, 0.0, 3.8, 3.7, 3.7], "RPBE": [-1.26, 0.0, 3.8, 3.7, 3.7]}, {"step": "CoCp(CO)2* → CoCp(CO)* + CO*", "times": "2", "rev-vdW-DF2": [-0.75, 0.03, 11.9, 11.9, 12.0], "r²SCAN+rVV10": [-0.96, 0.0, 12.3, 12.2, 12.2], "optB88-vdW": [-0.72, 0.02, 12.0, 12.0, 12.1], "RPBE": [-0.81, 0.04, 11.8, 11.9, 11.9], "bonds_at_the_saddle": "Co–C 2.32 Å", "log10_prefactor": 12.2}, {"step": "CoCp(CO)* → Co(Cp)* + CO*", "times": "2", "rev-vdW-DF2": [-0.31, 0.22, 11.0, 11.5, 11.8], "r²SCAN+rVV10": [-0.21, 0.28, 10.3, 10.9, 11.3], "optB88-vdW": [-0.36, 0.17, 11.5, 11.8, 12.1], "RPBE": [-0.76, 0.0, 13.0, 13.1, 13.1], "bonds_at_the_saddle": "Co–C 2.48 Å", "log10_prefactor": 13.4}, {"step": "Co(Cp)* → Co(cyclo[CCHCHCHCH])* + H*", "times": "2", "rev-vdW-DF2": [0.32, 1.04, 2.7, 4.3, 5.5], "r²SCAN+rVV10": [0.18, 1.01, 3.0, 4.6, 5.7], "optB88-vdW": [0.46, 1.2, 0.9, 2.9, 4.3], "RPBE": [0.63, 1.37, -0.8, 1.5, 3.0], "bonds_at_the_saddle": "C–H 1.55 Å", "log10_prefactor": 13.5}, {"step": "Co(cyclo[CCHCHCHCH])* → Co* + cyclo[CCHCHCHCH]*", "times": "2", "rev-vdW-DF2": [0.59, 0.78, 5.4, 6.8, 7.7], "r²SCAN+rVV10": [1.8, 3.8, 5.2], "optB88-vdW": [0.52, 0.71, 6.2, 7.4, 8.3], "RPBE": [0.69, 0.83, 4.8, 6.3, 7.4], "bonds_at_the_saddle": "Co–C 2.81 Å", "log10_prefactor": 13.6}, {"step": "cyclo[CCHCHCHCH]* → cyclo[CCCHCHCH]* + H*", "times": "2", "rev-vdW-DF2": [-0.44, 0.43, 9.9, 10.5, 10.9], "r²SCAN+rVV10": [-0.65, 0.28, 11.4, 11.8, 12.0], "optB88-vdW": [-0.42, 0.46, 9.5, 10.2, 10.7], "RPBE": [-0.54, 0.31, 11.1, 11.5, 11.8], "bonds_at_the_saddle": "C–H 1.50 Å", "log10_prefactor": 14.3}, {"step": "cyclo[CCCHCHCH]* → CCHCHCHC*", "times": "2", "rev-vdW-DF2": [-1.17, 0.49, 8.0, 8.8, 9.5], "r²SCAN+rVV10": [-1.2, 0.56, 7.2, 8.2, 8.9], "optB88-vdW": [0.48, 8.1, 8.9, 9.5], "RPBE": [-1.21, 0.55, 7.4, 8.3, 9.0], "bonds_at_the_saddle": "C–C 2.10 Å", "log10_prefactor": 13.2}, {"step": "CCHCHCHC* → CCHCHCC* + H*", "times": "2", "rev-vdW-DF2": [0.36, 1.83, -4.7, -1.6, 0.6], "r²SCAN+rVV10": [0.25, 1.78, -4.2, -1.1, 1.0], "optB88-vdW": [0.44, 1.93, -5.7, -2.4, -0.1], "RPBE": [0.56, 2.08, -7.3, -3.7, -1.2], "bonds_at_the_saddle": "C–H 1.55 Å", "log10_prefactor": 14.5}, {"step": "CO* → CO(g)", "times": "4", "rev-vdW-DF2": [2.3, 2.3, -7.9, -3.8, -0.9], "r²SCAN+rVV10": [2.53, 2.53, -10.3, -5.8, -2.6], "optB88-vdW": [2.23, 2.23, -7.1, -3.2, -0.4], "RPBE": [1.9, 1.9, -3.6, -0.3, 2.1], "log10_prefactor": 16.4}, {"step": "2 H* → H2*, with no saddle by assumption", "times": "3", "note": "Many starts of H2* fell apart as they relaxed on the learned potential PET-MAD, so the simulation lets it split and rejoin with no saddle, beside any path that has one. DFT didn't test that.", "reaction_energy_eV": {"rev-vdW-DF2": 1.43, "r²SCAN+rVV10": 1.67, "optB88-vdW": 1.3, "RPBE": 1.2}}, {"step": "H2* → H2(g)", "times": "3", "rev-vdW-DF2": [0.04, 0.04, 11.6, 11.5, 11.4], "r²SCAN+rVV10": [0.04, 0.04, 11.7, 11.6, 11.5], "optB88-vdW": [0.05, 0.05, 11.5, 11.4, 11.3], "RPBE": [0.0, 0.0, 12.1, 11.9, 11.8], "log10_prefactor": 11.9}, {"step": "Co* → Co(s)", "times": "2", "note": "r²SCAN+rVV10's energy is left out, since the adatom's borrowed change with spin wouldn't cancel against the solid's own. That functional's simulation still uses it.", "reaction_energy_eV": {"rev-vdW-DF2": -0.96, "optB88-vdW": -0.91, "RPBE": -0.7}}, {"step": "2/9 Co(s) + Al* → 1/9 Co2Al9(s)", "times": "9", "reaction_energy_eV": {"rev-vdW-DF2": 0.15, "r²SCAN+rVV10": 0.2, "optB88-vdW": 0.17, "RPBE": -0.04}}]}, {"dose": "AlH3(N(CH3)3)", "sum": "9 AlH3(N(CH3)3)(g) + 2 CCHCHCC* → 9 Al* + 9 N(CH3)3(g) + 2 CH3CHCH2(g) + 2 C2H4(g) + 11/2 H2(g)", "steps": [{"step": "AlH3(N(CH3)3)(g) → AlH3(N(CH3)3)*", "times": "9", "rev-vdW-DF2": [-3.44, 0.0, 4.9, 4.9, 4.9], "r²SCAN+rVV10": [-3.92, 0.0, 4.9, 4.9, 4.9], "optB88-vdW": [-3.29, 0.0, 4.9, 4.9, 4.9], "RPBE": [-2.48, 0.0, 4.9, 4.9, 4.9]}, {"step": "AlH3(N(CH3)3)* → AlH3* + N(CH3)3*", "times": "9", "rev-vdW-DF2": [0.28, 0.77, 6.4, 7.8, 8.7], "r²SCAN+rVV10": [0.37, 0.88, 5.3, 6.9, 7.9], "optB88-vdW": [0.28, 0.76, 6.5, 7.9, 8.8], "RPBE": [0.38, 0.59, 8.3, 9.4, 10.1], "bonds_at_the_saddle": "Al–N 3.66 Å", "log10_prefactor": 14.6}, {"step": "N(CH3)3* → N(CH3)3(g)", "times": "9", "rev-vdW-DF2": [0.93, 0.93, 7.6, 9.1, 10.2], "r²SCAN+rVV10": [0.97, 0.97, 7.2, 8.8, 9.9], "optB88-vdW": [1.02, 1.02, 6.7, 8.4, 9.5], "RPBE": [0.07, 0.07, 13.0, 13.1, 13.1], "log10_prefactor": 17.3}, {"step": "CCHCHCC* → CHCC* + CHC*", "times": "2", "rev-vdW-DF2": [1.02, 1.66, -4.3, -1.4, 0.7], "r²SCAN+rVV10": [0.87, 1.53, -3.0, -0.3, 1.7], "optB88-vdW": [1.03, 1.71, -5.0, -1.9, 0.3], "RPBE": [1.35, 1.89, -6.9, -3.5, -1.1], "bonds_at_the_saddle": "C–C 2.17 Å", "log10_prefactor": 13.2}, {"step": "AlH3* → AlH2* + H*", "times": "9", "rev-vdW-DF2": [-0.16, 0.01, 13.0, 13.1, 13.1], "r²SCAN+rVV10": [-0.15, 0.02, 13.0, 13.1, 13.1], "optB88-vdW": [-0.16, 0.02, 13.0, 13.1, 13.1], "RPBE": [-0.16, 0.01, 13.0, 13.1, 13.1], "bonds_at_the_saddle": "Al–H 2.23 Å", "log10_prefactor": 13.2}, {"step": "AlH2* → AlH* + H*", "times": "9", "rev-vdW-DF2": [-0.11, 0.03, 13.0, 13.1, 13.1], "r²SCAN+rVV10": [-0.08, 0.04, 13.0, 13.1, 13.1], "optB88-vdW": [-0.09, 0.04, 13.0, 13.1, 13.1], "RPBE": [-0.09, 0.04, 13.0, 13.1, 13.1], "bonds_at_the_saddle": "Al–H 2.32 Å", "log10_prefactor": 13.3}, {"step": "AlH* → Al* + H*", "times": "9", "rev-vdW-DF2": [-0.25, 0.16, 11.8, 12.1, 12.3], "r²SCAN+rVV10": [-0.26, 0.16, 11.8, 12.0, 12.2], "optB88-vdW": [-0.16, 0.23, 11.1, 11.4, 11.7], "RPBE": [-0.08, 0.3, 10.3, 10.8, 11.2], "bonds_at_the_saddle": "Al–H 2.10 Å", "log10_prefactor": 13.5}, {"step": "CHCC* + H* → CH2CC*", "times": "2", "rev-vdW-DF2": [-0.03, 0.8, 4.1, 5.7, 6.7], "r²SCAN+rVV10": [0.09, 0.86, 3.5, 5.1, 6.3], "optB88-vdW": [-0.1, 0.85, 3.6, 5.2, 6.3], "RPBE": [-0.39, 0.74, 4.8, 6.2, 7.2], "bonds_at_the_saddle": "C–H 1.62 Å", "log10_prefactor": 12.7}, {"step": "CH2CC* + H* → CH3CC*", "times": "2", "rev-vdW-DF2": [-0.12, 0.87, 3.2, 4.8, 5.9], "r²SCAN+rVV10": [-0.1, 0.9, 2.9, 4.5, 5.7], "optB88-vdW": [-0.16, 0.89, 3.1, 4.7, 5.8], "RPBE": [-0.19, 0.97, 2.2, 4.0, 5.2], "bonds_at_the_saddle": "C–H 1.59 Å", "log10_prefactor": 12.5}, {"step": "CH3CC* + H* → CH3CCH*", "times": "2", "rev-vdW-DF2": [-0.12, 0.87, 3.9, 5.5, 6.7], "r²SCAN+rVV10": [-0.15, 0.93, 3.2, 5.0, 6.2], "optB88-vdW": [-0.15, 0.88, 3.7, 5.4, 6.5], "RPBE": [-0.07, 0.88, 3.8, 5.5, 6.6], "bonds_at_the_saddle": "C–H 1.55 Å", "log10_prefactor": 13.2}, {"step": "CH3CCH* + H* → CH3CHCH*", "times": "2", "rev-vdW-DF2": [0.77, 1.32, -1.3, 1.2, 2.9], "r²SCAN+rVV10": [0.97, 1.51, -3.3, -0.5, 1.5], "optB88-vdW": [0.71, 1.29, -1.0, 1.5, 3.2], "RPBE": [0.61, 1.29, -1.0, 1.4, 3.1], "bonds_at_the_saddle": "C–H 1.51 Å", "log10_prefactor": 12.8}, {"step": "CH3CHCH* + H* → CH3CHCH2*", "times": "2", "rev-vdW-DF2": [0.23, 0.5, 7.5, 8.5, 9.1], "r²SCAN+rVV10": [0.25, 0.52, 7.3, 8.3, 9.0], "optB88-vdW": [0.21, 0.52, 7.3, 8.3, 9.0], "RPBE": [0.21, 0.52, 7.3, 8.3, 9.1], "bonds_at_the_saddle": "C–H 1.68 Å", "log10_prefactor": 12.9}, {"step": "CH3CHCH2* → CH3CHCH2(g)", "times": "2", "rev-vdW-DF2": [1.39, 1.39, 3.3, 5.8, 7.6], "r²SCAN+rVV10": [1.67, 1.67, 0.3, 3.4, 5.5], "optB88-vdW": [1.25, 1.25, 4.8, 7.0, 8.6], "RPBE": [0.44, 0.44, 13.0, 13.1, 13.1], "log10_prefactor": 18.0}, {"step": "CHC* + H* → CH2C*", "times": "2", "rev-vdW-DF2": [0.02, 0.92, 3.8, 5.5, 6.7], "r²SCAN+rVV10": [0.06, 0.96, 3.3, 5.1, 6.4], "optB88-vdW": [0.0, 0.95, 3.4, 5.2, 6.5], "RPBE": [-0.16, 0.81, 4.9, 6.4, 7.5], "bonds_at_the_saddle": "C–H 1.48 Å", "log10_prefactor": 13.6}, {"step": "CH2C* + H* → CH2CH*", "times": "2", "rev-vdW-DF2": [0.51, 0.88, 3.4, 5.1, 6.2], "r²SCAN+rVV10": [0.62, 1.01, 2.1, 4.0, 5.3], "optB88-vdW": [0.47, 0.86, 3.6, 5.2, 6.4], "RPBE": [0.46, 0.91, 3.1, 4.8, 6.0], "bonds_at_the_saddle": "C–H 1.58 Å", "log10_prefactor": 12.8}, {"step": "CH2CH* + H* → C2H4*", "times": "2", "rev-vdW-DF2": [0.2, 0.5, 7.4, 8.4, 9.1], "r²SCAN+rVV10": [0.22, 0.52, 7.3, 8.3, 9.0], "optB88-vdW": [0.18, 0.52, 7.3, 8.3, 9.0], "RPBE": [0.16, 0.51, 7.4, 8.3, 9.0], "bonds_at_the_saddle": "C–H 1.70 Å", "log10_prefactor": 12.8}, {"step": "C2H4* → C2H4(g)", "times": "2", "rev-vdW-DF2": [1.4, 1.4, 2.4, 5.0, 6.7], "r²SCAN+rVV10": [1.69, 1.69, -0.7, 2.4, 4.5], "optB88-vdW": [1.25, 1.25, 4.0, 6.3, 7.8], "RPBE": [0.61, 0.61, 10.8, 11.9, 12.6], "log10_prefactor": 17.2}, {"step": "2 H* → H2*, with no saddle by assumption", "times": "11/2", "values": "as above"}, {"step": "H2* → H2(g)", "times": "11/2", "values": "as above"}]}]}, "competing_reactions": {"fastest_steps_of_each_reactant_and_ligand": {"CoCp(CO)2*": [{"step": "CoCp(CO)2* → Co(cyclo[CCHCHCHCH])(CO)2* + H*", "rev-vdW-DF2": [-0.42, 0.25, 12.1, 12.2, 12.3], "r²SCAN+rVV10": [-0.61, 0.08, 13.0, 13.1, 13.1], "optB88-vdW": [-0.24, 0.45, 10.0, 10.4, 10.8], "RPBE": [-0.07, 0.6, 8.3, 9.1, 9.6], "bonds_at_the_saddle": "C–H 1.53 Å", "log10_prefactor": 14.4}, {"step": "CoCp(CO)2* → CoCp(CO)* + CO*", "values": "as above"}, {"step": "CoCp(CO)2* → Co(CO)2* + (Cp)*", "note": "Its top is the highest of several saddles. In DFT further bonds parted beyond its top.", "rev-vdW-DF2": [0.04, 0.75, 5.2, 6.5, 7.4], "r²SCAN+rVV10": [0.0, 0.72, 5.6, 6.8, 7.6], "optB88-vdW": [0.19, 0.85, 4.2, 5.7, 6.7], "RPBE": [0.23, 2.8, 4.5, 5.7], "bonds_at_the_saddle": "Co–C 4.26 Å", "log10_prefactor": 13.1}, {"step": "CoCp(CO)2* → CoCp(CO)2(g)", "rev-vdW-DF2": [2.89, 2.89, -11.8, -6.5, -2.9], "r²SCAN+rVV10": [3.22, 3.22, -15.3, -9.4, -5.3], "optB88-vdW": [2.83, 2.83, -11.1, -6.0, -2.4], "RPBE": [1.26, 1.26, 5.6, 7.8, 9.3], "log10_prefactor": 18.9}], "AlH3(N(CH3)3)*": [{"step": "AlH3(N(CH3)3)* → AlH2(N(CH3)3)* + H*", "rev-vdW-DF2": [-0.15, 0.04, 13.0, 13.1, 13.1], "r²SCAN+rVV10": [-0.28, 0.05, 12.9, 13.0, 13.0], "optB88-vdW": [-0.03, 0.05, 12.9, 12.9, 13.0], "RPBE": [-0.1, 0.04, 13.0, 13.1, 13.1], "bonds_at_the_saddle": "Al–H 2.31 Å", "log10_prefactor": 13.4}, {"step": "AlH3(N(CH3)3)* → AlH3* + N(CH3)3*", "values": "as above"}, {"step": "AlH3(N(CH3)3)* → AlH3(N(CH3)3)(g)", "rev-vdW-DF2": [3.44, 3.44, -18.8, -12.6, -8.3], "r²SCAN+rVV10": [3.92, 3.92, -24.0, -16.8, -11.9], "optB88-vdW": [3.29, 3.29, -17.3, -11.3, -7.2], "RPBE": [2.48, 2.48, -8.6, -4.1, -1.1], "log10_prefactor": 17.6}], "(Cp)*": [{"step": "(Cp)* → cyclo[CCHCHCHCH]* + H*", "rev-vdW-DF2": [0.2, 0.78, 6.6, 7.9, 8.8], "r²SCAN+rVV10": [0.3, 0.87, 5.7, 7.1, 8.1], "optB88-vdW": [0.15, 0.74, 7.0, 8.2, 9.1], "RPBE": [0.2, 0.66, 7.9, 8.9, 9.7], "bonds_at_the_saddle": "C–H 1.69 Å", "log10_prefactor": 14.7}], "CO*": [{"step": "CO* → CO(g)", "values": "as above"}, {"step": "CO* → C* + O*", "rev-vdW-DF2": [0.25, 1.95, -8.1, -4.6, -2.2], "r²SCAN+rVV10": [0.12, 2.02, -9.0, -5.3, -2.8], "optB88-vdW": [0.19, 1.94, -8.1, -4.6, -2.2], "RPBE": [0.82, 2.34, -12.3, -8.1, -5.1], "bonds_at_the_saddle": "C–O 1.75 Å", "log10_prefactor": 12.5}], "N(CH3)3*": [{"step": "N(CH3)3* → N(CH3)3(g)", "values": "as above"}, {"step": "N(CH3)3* → CH3N(CH2)CH3* + H*", "rev-vdW-DF2": [-0.44, 0.56, 7.8, 8.6, 9.2], "r²SCAN+rVV10": [-0.64, 0.46, 8.9, 9.5, 10.0], "optB88-vdW": [-0.25, 0.69, 6.5, 7.5, 8.2], "RPBE": [-0.1, 0.8, 5.2, 6.5, 7.4], "bonds_at_the_saddle": "C–H 1.44 Å", "log10_prefactor": 13.5}]}, "the_precursor_alone": {"about": "One dose and purge of the precursor on the clean face at 400 °C, in rev-vdW-DF2's simulation.", "gases_given_off_less_taken_up_per_nm2": {"CO(g)": 8.9, "H2(g)": 6.6, "CoCp(CO)2(g)": -4.4}, "left_on_each_nm2": {"CCHCHCC*": 4.4, "Co*": 0.3}, "one_of_its_routes": "CoCp(CO)2(g) → Co(s) + CCHCHCC* + 2 CO(g) + 3/2 H2(g)", "steps": [{"step": "CoCp(CO)2(g) → CoCp(CO)2*", "values": "as above"}, {"step": "CoCp(CO)2* → CoCp(CO)* + CO*", "values": "as above"}, {"step": "CoCp(CO)* → Co(Cp)* + CO*", "values": "as above"}, {"step": "Co(Cp)* → Co(cyclo[CCHCHCHCH])* + H*", "values": "as above"}, {"step": "Co(cyclo[CCHCHCHCH])* → Co* + cyclo[CCHCHCHCH]*", "values": "as above"}, {"step": "cyclo[CCHCHCHCH]* → cyclo[CCCHCHCH]* + H*", "values": "as above"}, {"step": "cyclo[CCCHCHCH]* → CCHCHCHC*", "values": "as above"}, {"step": "CCHCHCHC* → CCHCHCC* + H*", "values": "as above"}, {"step": "CO* → CO(g)", "times": "2", "values": "as above"}, {"step": "2 H* → H2*, with no saddle by assumption", "times": "3/2", "values": "as above"}, {"step": "H2* → H2(g)", "times": "3/2", "values": "as above"}, {"step": "Co* → Co(s)", "values": "as above"}]}, "by_thermodynamics": {"about": "Each reactant's most favourable overall reaction by itself or with the film, whatever its rate, among the calculated solids and this network's gases, by rev-vdW-DF2's free energy at 300 °C.", "CoCp(CO)2": {"reaction": "4/3 CoAl(s) + CoCp(CO)2(g) → 2/3 Al2O3(s) + 7/3 Co(s) + 23/4 C(s) + 5/4 CH4(g)", "electronic energy, and free energy at 200, 300 and 400 °C with each gas at 1 bar, in eV": {"rev-vdW-DF2": [-8.32, -7.83, -7.73, -7.62], "r²SCAN+rVV10": [-9.39, -8.9, -8.8, -8.69], "optB88-vdW": [-8.74, -8.26, -8.15, -8.04], "RPBE": [-6.09, -5.61, -5.51, -5.4]}, "agreement": "The functionals agree on the sign at 300 °C, where they differ by up to 3.29 eV, or 44% of its mean size."}, "AlH3(N(CH3)3)": {"reaction": "AlH3(N(CH3)3)(g) → AlN(s) + 3 CH4(g)", "electronic energy, and free energy at 200, 300 and 400 °C with each gas at 1 bar, in eV": {"rev-vdW-DF2": [-4.87, -5.97, -6.21, -6.44], "r²SCAN+rVV10": [-5.29, -6.39, -6.63, -6.86], "optB88-vdW": [-4.94, -6.04, -6.27, -6.5], "RPBE": [-4.98, -6.09, -6.32, -6.55]}, "agreement": "The functionals agree on the sign at 300 °C, where they differ by up to 0.42 eV, or 7% of its mean size."}}, "decomposition_in_the_gas": {"method": "Single points in Gaussian bases in our DFT code, on PBE0-D3(BJ) structures, for the single steps that a search with the learned potential OrbMol-v2 found likeliest. Saddles have transition-state theory's rates, and bonds that break without one a ceiling, from rejoining at every collision. The rates are for 10 Pa of the vapour in 100 Pa of N2, and are forward ones alone, so less is lost where the products rejoin. Surfaces, chains and routes of several steps aren't counted, and can be far faster. Against 5 measured rates of silanes' and aluminium alkyls' eliminations at high pressure, the rates were off by a mean factor of 18.1 in ωB97M-V, 19.8 in PBE0-D3(BJ) and 86.0 in r²SCAN-D4. As free-energy barriers, in ωB97M-V, 8 differences between them of over 0.2 eV (0.68 on average) were 29% off, and 100% had the right sign. So ωB97M-V missed our pass mark (tenfold, with differences under 50% off and 85% right in sign). No transition metal's rate was checked, nor the slowing at low pressure. These rates aren't in the simulation.", "CoCp(CO)2": {"fastest_at_400_°C": "CoCp(CO)2 → CoCp(CO) + CO", "doubts": ["Some of these results are doubtful; see the notes after them."], "log10 of a ceiling on the calculated channels' forward rate per second at 200, 300 and 400 °C": {"ωB97M-V": [4.1, 5.4, 6.0], "PBE0-D3(BJ)": [2.8, 4.5, 5.5], "r²SCAN-D4": [-2.6, 1.0, 3.4], "ωB97M(2)": [-14.5, -8.8, -4.8], "CCSD(T)": [-1.1, 2.2, 4.2]}, "notes_on_the_results": {"doubts": ["The fastest channel, CoCp(CO)2 → CoCp(CO) + CO, needs a change of spin, so its real rate may be lower by many powers of ten.", "ωB97M-V's energy of CoCp(CO)2 → CoCp(CO) + CO is 66 kJ/mol below CCSD(T)'s 187 (both electronic), so the main value is unsure.", "The energy of CoCp(CO)2 → CoCp(CO) + CO by ωB97M(2) lies 108 kJ/mol outside the other functionals' 121 to 201 (all electronic). Either side may be wrong."]}}, "AlH3(N(CH3)3)": {"fastest_at_400_°C": "AlH3(N(CH3)3) → AlH3 + N(CH3)3", "log10 of a ceiling on the calculated channels' forward rate per second at 200, 300 and 400 °C": {"ωB97M-V": [2.3, 4.2, 5.3], "PBE0-D3(BJ)": [2.3, 4.2, 5.3], "r²SCAN-D4": [2.0, 4.1, 5.2], "ωB97M(2)": [2.2, 4.2, 5.3], "CCSD(T)": [2.1, 4.1, 5.3]}}}}, "simulated_growth": {"about": "Simulated every 25 °C. Growth is the metal's atoms a nm² in the last cycle, and counts from 0.15. It's unlimited, as in chemical vapour deposition, if it's over 30 or if a dose of the precursor by itself still deposits over a quarter as much after 200 to 1,900 s of it, on the shared steps, which lack any traps or routes that this cycle's add. That deposit may then still be changing, by tenfold or more. What one reactant deposits otherwise is named at about that share, and etching is a net loss of the metal. Such rates assume an endless supply of gas. Self-limited growth needn't be saturated, since the cycle may clear the residues that stop a reactant by itself. A window is where growth is self-limited, the metal's share of the deposit is within 9 at.% of the film's, the precursor doesn't go on depositing with its residues, and no foreign solid is named. One is named only if it's favoured at the end of every dose (in unlimited growth, of the precursor's), among the elements and the incomplete set of compounds, nearly all binary, that were calculated. The face also has to hold over one atom a nm² of each of its foreign elements, even if only in whole ligands, so a solid may be favoured within a window too. Of several, the one that gains most for each of its atoms is named, though another may be more stable. Where the cycles swing, and no solid passes that test in all of them, one that passes it in over half of them is named. All four functionals put every checked deposition from a halide, a carbonyl or RuO4 too far uphill, by about half of its enthalpy's mean size, so a lack of growth, or etching, may be false even where they agree.", "doubt": "The precursor's carbon has no sink in the model's main runs, so any that stays shuts the face, and limits the growth by assumption. A lack of deposition by the precursor alone, or a window's upper end, is therefore no sign that it's stable. In the other limit, if its carbon can also become graphite with no barrier, which may be too easy, the precursor alone first goes on depositing at 350 °C in rev-vdW-DF2. Only bare C atoms and chains become graphite, so any other fragments can jam the face, and delay that by over 100 K. At 375 °C in rev-vdW-DF2; 400 °C in optB88-vdW the cycles don't settle, but swing, and their mean is given. Such swings need the model's uniform layer, and may not be real.", "rev-vdW-DF2": {"outcomes": {"50 to 125 °C": "the cycles deposit an excess of the co-reactant's metal, with solid Al2O3 favoured; the co-reactant by itself, from the clean face, goes on depositing its own metal", "150 to 200 °C": "the cycles deposit an excess of the co-reactant's metal, with solid AlN favoured; the co-reactant by itself, from the clean face, goes on depositing its own metal", "225 to 250 °C": "the cycles deposit an excess of the co-reactant's metal; the co-reactant by itself, from the clean face, goes on depositing its own metal", "275 to 325 °C": "the cycles deposit an excess of the co-reactant's metal, with solid Al4C3 favoured; the co-reactant by itself, from the clean face, goes on depositing its own metal", "350 °C": "the cycles deposit an excess of the co-reactant's metal, off the film's composition, with solid AlN favoured; the co-reactant by itself, from the clean face, goes on depositing its own metal", "375 to 525 °C": "the cycles deposit an excess of the co-reactant's metal, off the film's composition, with solid C favoured; the co-reactant by itself, from the clean face, goes on depositing its own metal", "550 to 650 °C": "the cycles deposit an excess of the co-reactant's metal, with solid C favoured; the co-reactant by itself, from the clean face, goes on depositing its own metal"}, "°C": [100, 150, 200, 250, 300, 350, 400], "Co in a cycle": [0.017, 0.0056, 0, 0, 0, 0.91, 1.0], "Al in a cycle": [1100000, 8800000, 83000, 350000, 2000000, 9800000, 11000000], "Co from the precursor alone, with no sink for its carbon": [0, 0, 0, 0, 0, 0, 0], "Co from the precursor alone, if its residues can form solids, and its carbon graphite, with no barrier": [0, 0, 0, 0, 0, 0.34, 4.4], "atoms from AlH3(N(CH3)3) alone, in one dose after a long exposure of the clean face": [1100000, 8800000, 83000, 350000, 2000000, 9800000, 11000000], "still_changing_in_the_last_cycle": "150 °C", "where_the_layer_swings_from_cycle_to_cycle_so_that_the_last_ones'_mean_is_given": "375 °C", "C left in broken ligands by its first dose": [12, 12, 15, 22, 22, 22, 22]}, "r²SCAN+rVV10": {"°C": [100, 150, 200, 250, 300, 350, 400], "Co in a cycle": [0, 0, 0, 0, 0.056, 0.19], "Al in a cycle": [46000, 770000, 4300000, 2900000, 17000, 81000, 410000], "Co from the precursor alone, with no sink for its carbon": [0, 0, 0, 0, 0, 0, 0], "Co from the precursor alone, if its residues can form solids, and its carbon graphite, with no barrier": [0, 0, 0, 0, 0, 4.4, 4.5], "atoms from AlH3(N(CH3)3) alone, in one dose after a long exposure of the clean face": [46000, 770000, 4300000, 2900000, 17000, 81000, 410000], "still_changing_in_the_last_cycle": "200 °C", "C left in broken ligands by its first dose": [12, 11, 12, 15, 22, 22, 22]}, "optB88-vdW": {"outcomes": {"50 to 125 °C": "the cycles deposit an excess of the co-reactant's metal, with solid Al2O3 favoured; the co-reactant by itself, from the clean face, goes on depositing its own metal", "150 to 200 °C": "the cycles deposit an excess of the co-reactant's metal, with solid AlN favoured; the co-reactant by itself, from the clean face, goes on depositing its own metal", "225 to 275 °C": "the cycles deposit an excess of the co-reactant's metal; the co-reactant by itself, from the clean face, goes on depositing its own metal", "300 to 350 °C": "the cycles deposit an excess of the co-reactant's metal, with solid Al4C3 favoured; the co-reactant by itself, from the clean face, goes on depositing its own metal", "375 to 475 °C": "the cycles deposit an excess of the co-reactant's metal, off the film's composition, with solid C favoured; the co-reactant by itself, from the clean face, goes on depositing its own metal", "500 to 575 °C": "the cycles deposit an excess of the co-reactant's metal, with solid C favoured; the co-reactant by itself, from the clean face, goes on depositing its own metal", "600 to 650 °C": "the cycles deposit an excess of the co-reactant's metal, off the film's composition, with solid C favoured; the co-reactant by itself, from the clean face, goes on depositing its own metal"}, "°C": [100, 150, 200, 250, 300, 350, 400], "Co in a cycle": [0.0096, 0, 0, 0, 0, 0, 0.87], "Al in a cycle": [1400000, 11000000, 220000, 1100000, 5800000, 11000000, 11000000], "Co from the precursor alone, with no sink for its carbon": [0.0071, 0, 0, 0, 0, 0, 0], "Co from the precursor alone, if its residues can form solids, and its carbon graphite, with no barrier": [0.0071, 0, 0, 0, 0, 0, 4.1], "atoms from AlH3(N(CH3)3) alone, in one dose after a long exposure of the clean face": [1400000, 11000000, 220000, 1100000, 5800000, 11000000, 11000000], "still_changing_in_the_last_cycle": "125 °C", "where_the_layer_swings_from_cycle_to_cycle_so_that_the_last_ones'_mean_is_given": "400 to 425 °C", "C left in broken ligands by its first dose": [7.4, 7.3, 19, 22, 22, 22, 22]}, "RPBE": {"outcomes": {"50 to 100 °C": "the cycles deposit an excess of the co-reactant's metal, with solid Al2O3 favoured; the co-reactant by itself, from the clean face, goes on depositing its own metal", "125 to 175 °C": "the cycles deposit an excess of the co-reactant's metal, with solid C favoured; the co-reactant by itself, from the clean face, goes on depositing its own metal", "200 to 350 °C": "the cycles deposit an excess of the co-reactant's metal, with solid Al4C3 favoured; the co-reactant by itself, from the clean face, goes on depositing its own metal", "375 °C": "the cycles deposit an excess of the co-reactant's metal, with solid C favoured; the co-reactant by itself, from the clean face, goes on depositing its own metal", "400 to 650 °C": "the cycles deposit an excess of the co-reactant's metal, off the film's composition, with solid C favoured; the co-reactant by itself, from the clean face, goes on depositing its own metal"}, "°C": [100, 150, 200, 250, 300, 350, 400], "Co in a cycle": [0, 0, 0, 0, 0, 0, 0.28], "Al in a cycle": [73, 1900, 31000, 310000, 2100000, 10000000, 11000000], "Co from the precursor alone, with no sink for its carbon": [0, 0.015, 0, 0, 0, 0, 0], "Co from the precursor alone, if its residues can form solids, and its carbon graphite, with no barrier": [0, 0.015, 0, 0, 0, 0.048, 0.54], "atoms from AlH3(N(CH3)3) alone, in one dose after a long exposure of the clean face": [73, 1900, 31000, 310000, 2100000, 10000000, 11000000], "still_changing_in_the_last_cycle": "175 °C", "C left in broken ligands by its first dose": [0, 0.24, 8.0, 14, 14, 14, 14]}, "rev-vdW-DF2, if every adsorbate crowds every other": {"50 to 250 °C": "the cycles deposit an excess of the co-reactant's metal; the co-reactant by itself, from the clean face, goes on depositing its own metal", "275 to 450 °C": "the cycles deposit an excess of the co-reactant's metal, with solid C favoured; the co-reactant by itself, from the clean face, goes on depositing its own metal", "475 to 500 °C": "the cycles deposit an excess of the co-reactant's metal, off the film's composition, with solid C favoured; the co-reactant by itself, from the clean face, goes on depositing its own metal", "525 to 625 °C": "the cycles deposit an excess of the co-reactant's metal, off the film's composition; the co-reactant by itself, from the clean face, goes on depositing its own metal", "650 °C": "no growth of CoAl, with solid C favoured; the co-reactant by itself, from the clean face, goes on depositing its own metal"}}, "one_simulated_cycle": {"about": "Cycle 15 of rev-vdW-DF2's simulation at 350 °C, on each nm². Only the largest amounts are given.", "doses": [{"dose": "CoCp(CO)2", "gases_given_off_less_taken_up": {"H2(g)": 1.9, "CO(g)": 1.8, "CoCp(CO)2(g)": -0.91, "N(CH3)3(g)": 0.14}, "left_after_its_purge": {"Al*": 14, "CCHCHCC*": 2.9, "AlH*": 2.3, "Al(N(CH3)3)*": 1.4, "CCC*": 0.78, "CCHCC*": 0.74}, "change_in_solids": {"Al(s)": -3.1, "Co2Al9(s)": 0.43, "Co2Al5(s)": 0.021}}, {"dose": "AlH3(N(CH3)3)", "gases_given_off_less_taken_up": {"H2(g)": 15000000, "AlH3(N(CH3)3)(g)": -9800000, "N(CH3)3(g)": 9800000, "C2H4(g)": 2.4, "HCN(g)": 2.0, "CH4(g)": 2.0, "CH3CHCH2(g)": 0.63}, "left_after_its_purge": {"Al*": 14, "AlH*": 3.0, "CCHCHCC*": 1.7, "Al(N(CH3)3)*": 1.6, "CCC*": 0.78, "CCHCC*": 0.74}, "change_in_solids": {"Al(s)": 9800000}}]}, "simulated_window_up_to_400_°C": {"rev-vdW-DF2": "none", "r²SCAN+rVV10": "none", "optB88-vdW": "none", "RPBE": "none", "agreement": "No functional has one.", "rev-vdW-DF2, if every adsorbate crowds every other": "none"}}